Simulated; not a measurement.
{"subject": "Diffusion of one Ir adatom on Ir(111) with Mo in a quarter of its top layer", "series": ["Ir adatoms on Ir(111), with a solute in a quarter of its top layer, in which the solute changes"], "substrate": "The cell has Ir₆₀Mo₄ and one adatom, in 10.84 × 10.84 Å at 60°, and is 22.1 Å high. It was cut from the fcc crystal (a = 3.834 Å in r²SCAN+rVV10), with close-packed rows along x, and its lowest 32 atoms are held. The added element's arrangement is a chosen model, p(2×2), and wasn't compared with others, such as mixed, clustered or misfitted ones. The clean slab was relaxed in each semilocal method, also from one random shake, which found nothing lower by over 0.02 eV. No other reconstruction was tried, whatever the real face does.", "method": {"r²SCAN+rVV10": "Plane-wave PAW in the DFT code, with a cutoff of 570 eV (the middle of a smooth one), 3 × 3 k-points centred on Γ, Gaussian smearing of 0.15 eV extrapolated to zero, and a dipole correction. Spin is collinear, with a free moment. Each site and saddle is converged to 0.03 eV/Å on DFT's own forces, and each saddle's DFT curvature along its path is negative or nearly zero, unless a doubt says otherwise. Forces had an SCF tolerance of 1e-6 eV an atom, which is looser than the default. Each energy had the default, and the program's search for lower electronic states.", "PBEsol": "Converged in the same way at its own lattice constant (-0.1%), with a cutoff of 420 eV. Its points began at r²SCAN+rVV10's, and it had no search of its own for other sites or paths.", "RPBE": "Converged in the same way at its own lattice constant (+1.4%), with a cutoff of 420 eV. Its points began at r²SCAN+rVV10's, and it had no search of its own for other sites or paths.", "search": "The learned potential PET-MAD-S v1.6.0 and then PET-OMAD-S v1.0.0, corrected to this case's 13 r²SCAN+rVV10 points, proposed the structures. From 12 unlike places it found 4 sites and traced 6 paths between sites, and 6 exchanges with one surface atom, of which DFT followed the lowest if it came within about 0.6 eV of the hops. Every energy here is DFT's, but which sites a saddle joins, and the stability of each point in other directions, rest on that corrected potential. An exchange that DFT didn't follow can still end far below the adatom's lowest site.", "left_out": "The energies have no zero-point or thermal part, and no spin–orbit coupling. The cell is neutral, and the surface has no defects but those named."}, "known_errors": ["No measurement on a strained, capped, alloyed or partly covered metal was compared. Against 87 measured barriers on flat faces, mostly of metals, r²SCAN+rVV10's median error is 26% (0.08 eV), more often too high than too low, which misses our mark of 20%. Between cases that share an adatom or a substrate and differ by over 0.1 eV, it has the right order in 169 of 186 pairs, with a mean error of 47% of the mean difference. The measurements have errors too, and those of different laboratories sometimes differ severalfold. On the 67 that all three have, the median errors are 25% in r²SCAN+rVV10, 26% in PBEsol and 19% in RPBE.", "Against 26 measured adsorption energies of metal atoms, nearly all on metals, r²SCAN+rVV10's median error is 26% (0.53 eV; always guessing the measured median gives 15%), and it binds too strongly in 21. That misses our mark of 10%.", "A harder search from other starts, begun on another potential, was made for 24 random cases of this sort. It changed none of 31 barriers by over 0.03 eV, and 2 more had a value in only one of the searches. Rearranged structures are only met by chance, and it met one over 0.1 eV below the usual search's lowest in 1 of those cases. In one its lowest site was 1.6 eV (20%) higher.", "In 15 random cases on flat metals, two more layers with a finer k-mesh and more vacuum changed barriers by a mean of 0.01 eV (2% of their mean size) and at most 0.03 eV, and adsorption energies by a mean of 0.04 eV (1% or less of their mean size) and at most 0.14 eV. In 1 case the larger cell gave no barrier. In one more the two cells' lowest sites were unlike structures, 2.8 eV apart.", "In 11 random cases on flat metals, a wider cell changed barriers by a mean of 0.01 eV (3% of their mean size) and at most 0.07 eV, and adsorption energies by a mean of 0.04 eV (1% of their mean size) and at most 0.11 eV. In one more the two cells' lowest sites were unlike structures, 1.1 eV apart."], "meanings": "An adsorption energy is from the clean slab and the free atom, and is negative where the atom binds. A barrier for hopping is the highest saddle on the lowest route that was found from the adatom's lowest site to a copy of it, less that site's energy. A structure counts as rearranged, and not as a site, if an atom of the slab has left its place, or if the adatom lies over 2 Å below where it would touch the slab from above (by covalent radii).", "energies_eV": {"barrier for hopping, in the easiest direction": {"r²SCAN+rVV10": 0.814, "PBEsol": 0.864, "RPBE": 0.826}, "adsorption energy": {"r²SCAN+rVV10": -6.097, "PBEsol": -6.817, "RPBE": -5.425}}, "agreement_between_methods": ["The barrier for hopping spans 0.050 eV among these 3 methods, or 6% of their mean size.", "The adsorption energy spans 1.392 eV among these 3 methods, or 23% of their mean size.", "They agree on the sign of each energy that more than one of them gives."], "rates_per_second": {"about": "At 25, 100, 250 and 400 °C, for crossing one copy of that saddle from the site that its barrier counts from, by transition-state theory with no tunnelling or recrossing. Every method takes r²SCAN+rVV10's prefactors, which treat the adatom alone, on a held slab, as a quantum harmonic oscillator. The prefactors haven't been checked against measurements, and an error of 0.1 eV in a barrier changes a rate 49-fold at 25 °C and 5.6-fold at 400 °C.", "hopping, in the easiest direction": {"prefactor": "2.7e12, 2.7e12, 2.6e12, 2.6e12 (from vibrations of 2.7, 2.8 and 5.1 THz at the site, and 3.0 and 5.0 THz across the saddle)", "r²SCAN+rVV10": "4.6e-2, 2.7e1, 3.8e4, 2.1e6", "PBEsol": "6.6e-3, 5.7e0, 1.3e4, 9.0e5", "RPBE": "2.9e-2, 1.9e1, 2.9e4, 1.7e6", "fastest_over_slowest": "7, 4.7, 3, 2.4"}}, "routes_in_r²SCAN+rVV10": {"barrier for hopping, in the easiest direction": "Routes of this height span the whole plane. On the corrected potential one of them has 4 moves, of 1.4, 1.4, 1.7 and 1.7 Å, and advances by (5.4, 0.0) Å."}, "sites_and_saddles_in_r²SCAN+rVV10": {"lowest site": {"place": "an hcp hollow (above an atom of the second layer)", "nearest_neighbours_A": "1 Mo at 2.33, 2 Ir at 2.49", "height_over_the_clean_slab's_outermost_atom_A": 1.81, "most_displaced_atom_of_the_slab": "Mo, by 0.17 Å", "adatom's_Bader_charge_e": -0.29, "adatom's_Hirshfeld_moment_muB": 0.0, "change_in_the_work_function_eV": -0.46, "atoms_around_the_adatom_A": "Ir 0.00 0.00 0.00; Mo 1.38 0.80 -1.70; Ir -0.08 -1.76 -1.76; Ir -1.56 0.81 -1.76; Ir 2.63 -1.64 -1.82; Ir -0.10 3.10 -1.82; Ir -2.83 -1.63 -1.81; Ir -0.07 -0.04 -3.95"}, "saddle of the hop": {"energy_over_the_lowest_site_eV": 0.814, "place": "a bridge", "nearest_neighbours_A": "2 Ir at 2.40, 1 Ir at 2.87", "height_over_the_clean_slab's_outermost_atom_A": 1.92, "most_displaced_atom_of_the_slab": "Ir, by 0.13 Å", "adatom's_Bader_charge_e": -0.16, "adatom's_Hirshfeld_moment_muB": 1.22, "cell's_moment_muB": 1.77, "change_in_the_work_function_eV": -0.51, "adatom's_rough_share_of_the_motion_along_the_path": 0.91, "atoms_around_the_adatom_A": "Ir 0.00 0.00 0.00; Ir -0.65 1.35 -1.88; Ir 0.84 -1.23 -1.88; Ir -1.91 -1.10 -1.84; Mo 2.18 1.26 -1.86; Mo -3.29 1.25 -1.92; Mo -0.56 -3.47 -1.92; Ir 0.79 3.61 -1.92; Ir 3.52 -1.12 -1.92; Ir 0.82 0.47 -4.06"}}, "clean_surface": {"work_function_eV": {"r²SCAN+rVV10": 5.49, "PBEsol": 5.45, "RPBE": 5.2}, "top_layer's_d_band_centre_from_the_Fermi_level_eV": {"r²SCAN+rVV10": {"Ir": -2.29, "Mo": -0.63}}}, "free_atom": {"moment_muB": {"r²SCAN+rVV10": 3.0, "PBEsol": 3.0, "RPBE": 3.0}}, "run_times": ["r²SCAN+rVV10 relaxation of a bulk metal in the DFT code (1 atoms): 12 s on 8 vCPUs (AMD EPYC).", "r²SCAN+rVV10 relaxation of a clean slab (64 atoms): 1,764 s on 16 vCPUs (AMD EPYC).", "search for sites and paths on the learned potential PET-MAD-S v1.6.0 (65 atoms): 480 s on 8 vCPUs (AMD EPYC).", "r²SCAN+rVV10 single points that steer the search in the DFT code, 4 runs (65 atoms): 272 to 344 s each on 16 vCPUs (AMD EPYC, Intel Xeon).", "search for sites and paths on the learned potential PET-OMAD-S v1.0.0, corrected to the DFT points so far, 2 runs (65 atoms): 155 to 381 s each on 8 vCPUs (AMD EPYC).", "r²SCAN+rVV10 points that settle a minimum, and its search for lower states, in the DFT code (65 atoms): 1,209 s on 16 vCPUs (AMD EPYC).", "r²SCAN+rVV10 points that settle a saddle, and its search for lower states, in the DFT code (65 atoms): 616 s on 16 vCPUs (AMD EPYC).", "r²SCAN+rVV10 single point of a clean slab, with the search for lower states, in the DFT code (64 atoms): 1,047 s on 16 vCPUs (AMD EPYC).", "r²SCAN+rVV10 states of a free atom in the DFT code (1 atoms): 242 s on 8 vCPUs (AMD EPYC).", "r²SCAN+rVV10 single points for the adatom's vibrations in the DFT code, 2 runs (65 atoms): 257 to 849 s each on 16 vCPUs (AMD EPYC, Intel Xeon).", "PBEsol relaxation of a bulk metal in the DFT code (1 atoms): 8 s on 8 vCPUs (AMD EPYC).", "PBEsol relaxation of a clean slab, 2 runs (64 atoms): 37 to 248 s each on 16 vCPUs (Intel Xeon).", "PBEsol single point of a clean slab, with the search for lower states, in the DFT code (64 atoms): 248 s on 16 vCPUs (Intel Xeon).", "PBEsol states of a free atom in the DFT code (1 atoms): 30 s on 8 vCPUs (AMD EPYC).", "PBEsol points that settle a minimum, and its search for lower states, in the DFT code (65 atoms): 203 s on 16 vCPUs (AMD EPYC).", "PBEsol points that settle a saddle, and its search for lower states, in the DFT code (65 atoms): 487 s on 16 vCPUs (Intel Xeon).", "RPBE relaxation of a bulk metal in the DFT code (1 atoms): 9 s on 8 vCPUs (AMD EPYC).", "RPBE relaxation of a clean slab, 2 runs (64 atoms): 45 to 257 s each on 16 vCPUs (AMD EPYC).", "RPBE single point of a clean slab, with the search for lower states, in the DFT code (64 atoms): 180 s on 16 vCPUs (AMD EPYC).", "RPBE states of a free atom in the DFT code (1 atoms): 49 s on 8 vCPUs (AMD EPYC).", "RPBE points that settle a minimum, and its search for lower states, in the DFT code (65 atoms): 363 s on 16 vCPUs (Intel Xeon).", "RPBE points that settle a saddle, and its search for lower states, in the DFT code (65 atoms): 416 s on 16 vCPUs (Intel Xeon)."]}